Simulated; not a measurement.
{"formula": "TbVO4", "space_group": "I4_1/amd", "property": "dielectric response", "method": {"name": "r²SCAN perturbation theory, at 0 K", "program": "our DFT code", "known_error": "In our tests against measurements, in r²SCAN, electronic permittivities under 5, in transition metals' compounds, were typically 10% off (4 crystals), and static ones under 20 were 4% off (85, mostly measured at room temperature); in oxides with 4f in the core, three electronic ones were within 7% and four static ones under 30 were 1 to 22% off."}, "notes": ["The indices and the reflectance, at normal incidence, hold well below the gap and above the vibrations, and the polarisability is by Clausius and Mossotti's relation. A single permittivity is a mean over directions, and the single index and the reflectance follow from the mean electronic permittivity. The principal indices are listed lowest first, and the birefringence is their spread.", "Tensors have x along a and y in the plane of a and b, and a Born tensor is that of the atom at its site's listed position, with a row for each direction of the field.", "The listed frequencies are harmonic, at Γ and transverse, with each degenerate set given once. Stability away from Γ wasn't calculated.", "The remaining notes are on the crystal's structure and ground state.", "Tb is calculated as trivalent, with its 4f electrons held in the core, so their moment and levels are left out. Its PAW file is pslibrary's, regenerated with an added f projector that was set by agreement with VASP.", "Tb's filled 4f level can really lie above the anions' bands, and narrow the gap greatly.", "The gap in r²SCAN is usually too narrow, unless a real 4f level lies inside it."], "values": {"static_permittivity": 10.9, "electronic_permittivity": 3.98, "ionic_permittivity": 6.9, "refractive_index": 2.0, "principal_refractive_indices": [1.929, 1.929, 2.122], "birefringence": 0.193, "reflectance_below_the_gap": 0.11, "electronic_polarisability_Å3_per_formula_unit": 9.59, "static_permittivity_tensor": [[9.18, 0, 0], [0, 9.18, 0], [0, 0, 14.3]], "electronic_permittivity_tensor": [[3.72, 0, 0], [0, 3.72, 0], [0, 0, 4.5]], "born_charges_e": [{"site": "Tb", "mean": 4.42, "tensor": [[4.18, 0, 0], [0, 4.18, 0], [0, 0, 4.88]]}, {"site": "V", "mean": 3.82, "tensor": [[3.36, 0, 0], [0, 3.36, 0], [0, 0, 4.74]]}, {"site": "O", "mean": -2.06, "tensor": [[-0.79, 0, 0], [0, -2.98, -1.17], [0, -1.15, -2.41]]}], "infrared_active_frequencies_cm-1": [178, 213, 260, 311, 454, 794, 823], "permittivity_that_each_adds": [2.23, 2.69, 0.48, 0.0, 0.05, 0.93, 0.52], "other_optical_frequencies_cm-1": [91, 117, 126, 159, 177, 249, 260, 266, 348, 387, 391, 460, 489, 833, 845, 899, 915], "highest_polar_longitudinal_frequency_cm-1": 968}, "measured": ["The measured highest Raman-active phonon that isn't an LO mode is 885 cm⁻¹, at room temperature, by Raman spectroscopy (quoted by Errandonea and Garg, arXiv:1805.12418, 2018).", "A measured frequency includes anharmonicity, which a harmonic one leaves out, and a mode that the measurement doesn't see can lie higher.", "Measured: highest zone-centre phonon 885 cm⁻¹ (Raman).", "Measured: highest zone-centre phonon 882 cm⁻¹ (Raman)."], "structure": {"origin_choice": 2, "cell": {"a": 7.157, "c": 6.291}, "sites": [["Tb", "4a", 0, 0.75, 0.125], ["V", "4b", 0, 0.25, 0.375], ["O", "16h", 0, 0.0667, 0.2015]], "relaxed_in": "r²SCAN", "starting_structure": "a measured one from the Crystallography Open Database"}, "ground_state": {"method": "r²SCAN", "program": "our DFT code", "energy_above_hull_meV_per_atom": 0, "magnetic_order_without_4f_moments": "none"}, "notes_on_the_results": {"notes": ["Of the 6.90 that the ions add to the mean permittivity, 2.69 comes from the vibration at 213 cm⁻¹ (kinetic energy 48% O, 40% Tb and 12% V), 2.23 from that at 178 cm⁻¹ (36% O, 35% Tb and 29% V) and 0.93 from that at 794 cm⁻¹ (68% O and 32% V). The polar vibrations' mean frequency, weighted by what each adds and taken over inverse squares, is 222 cm⁻¹.", "The lowest optical vibration's kinetic energy is 100% O, and the highest one's 100% O.", "The structure's symmetry forbids piezoelectricity.", "The remaining notes are on the crystal's structure and ground state.", "An estimate puts this formula's other structure higher. It rests on a stored DFT result in our DFT code's r²SCAN+rVV10, shifted by a fit to the scale of our DFT code's r²SCAN. Only the shift depends on a structure that a learned potential relaxed."]}, "run_times": {"this_property": ["Our DFT code, r²SCAN DFPT Γ-point phonons, permittivity and Born charges with their ground state (12 atoms, 4×4×4 k-mesh): 3.9 min on 16 vCPUs (Intel Xeon)."]}}